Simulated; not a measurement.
{"formula": "Tl2MgSnS4", "space_group": "I-42m", "property": "Mössbauer parameters", "of": {"nucleus": "119Sn"}, "method": {"name": "r²SCAN+rVV10", "program": "dft", "known_error": "In our tests its isomer shifts missed 27 measured ones by 0.12 mm/s on average, and its splittings were typically a quarter off, and too large for tin(II)."}, "notes": ["The parameters are for atoms at rest. Velocities are for the γ ray of 23.87 keV. The splitting has the sign of eQVzz, for the excited level's tabulated quadrupole moment Q of −132 mb (Stone, IAEA, INDC(NDS)-0833, 2021).", "The isomer shift is against CaSnO₃ or SnO₂, from the density at the nucleus by a straight line that is fitted to the measured shifts of 27 sites. How well it ranks similar crystals hasn't been tested.", "Spin–orbit coupling is left out, which can move the gradients at and beside Tl and Sn. In our tests it moved some heavy elements' by next to nothing, and Bi's in Bi₂Se₃ by over half.", "The remaining notes are on the crystal's structure and ground state.", "Without spin–orbit coupling, a narrow gap in r²SCAN+rVV10 of a compound of Sb, Te, Hg or Tl can be too wide as well as too narrow.", "With spin–orbit coupling a gap in r²SCAN+rVV10 is usually too narrow, so it needn't be nearer the real one than the gap without."], "structure": {"cell": {"a": 7.811, "c": 6.534}, "sites": [["Tl", "4c", 0, 0.5, 0], ["Mg", "2a", 0, 0, 0], ["Sn", "2b", 0, 0, 0.5], ["S", "8i", 0.1655, 0.1655, 0.2586]], "relaxed_in": "r²SCAN+rVV10", "starting_structure": "a calculated one, made by putting other elements into a structure from the Materials Project or the Crystallography Open Database and relaxing it with the learned potential PET-OMat"}, "values": {"sites": {"Sn": {"isomer_shift_mm_per_s": 1.31, "quadrupole_splitting_mm_per_s": 0.41, "Vzz_1e21_V_per_m2": -4.92, "asymmetry": 0, "Vzz_axis": "along c"}}}, "ground_state": {"method": "r²SCAN+rVV10", "program": "dft", "energy_above_hull_meV_per_atom": 30, "magnetic_order": "none"}, "notes_on_the_results": {"notes": ["By Löwdin's projections, Sn's valence shell holds 1.16 s and 2.02 p electrons, of which the p orbital along the axis of Vzz holds 0.70 electrons, and the two across it 0.66 each on average. These counts move charge from anions to cations, so they compare only between sites with like neighbours, and to about 0.03 electron. In our tests an imbalance of under 0.2 electron followed the gradient poorly. In a few test crystals an s electron was worth about +3.6 mm/s of shift, and a p electron −0.4."]}, "run_times": {"this_property": ["r²SCAN+rVV10 single point with electric field gradients (8 atoms, 192 k-points): 14 s on 4 vCPUs (Intel Xeon).", "r²SCAN+rVV10 single point (8 atoms, 192 k-points): 33 s on 4 vCPUs (Intel Xeon).", "Together these used 3.1 vCPU-minutes."]}}